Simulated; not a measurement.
{"formula": "NbW14Mo", "space_group": "Cmmm", "property": "relaxed structure and formation energy", "method": {"name": "r²SCAN", "program": "dft", "known_error": "On alloys and other crystals with few anions or none in our tests, it missed measured formation enthalpies by 0.05 eV per atom and volumes by 1.5% on average. Its competing phases and elements may have used any of our builds. Put on one zero, their energies agreed within 0.13 meV per atom in nine of ten, but about one magnetic run in fifty ended in another state."}, "notes": ["A learned potential took the relaxation's first steps, and DFT finished it. No distortion of lower symmetry was looked for, except any that an order of spins or orbitals brings, so the crystal may be unstable against one.", "The values with spin–orbit coupling rest on a further run, with no atom moved. All the others leave it out.", "The hull is built from a list of measured and predicted phases of these elements, in the same method. Most of those were relaxed by a learned potential and then loosely by DFT, which in a few left the potential's cell as it was.", "In our tests the cohesive energies of 22 transition metals missed by 0.4 eV per atom on average, and a compound carries its elements' errors in proportion.", "The states at the Fermi level are averaged over about 0.1 eV.", "A label such as W1 counts that element's sites, in the structure's order.", "The formation energy is relative to bcc Nb, bcc W and bcc Mo.", "Our list of phases has no other structure of this formula, so none was compared."], "structure": {"cell": {"a": 6.347, "b": 8.978, "c": 8.98}, "sites": [["Nb", "2a", 0, 0, 0], ["W", "2c", 0.5, 0, 0.5], ["W", "2d", 0, 0, 0.5], ["W", "4e", 0.25, 0.25, 0], ["W", "4f", 0.25, 0.25, 0.5], ["W", "8n", 0, 0.25, 0.2507], ["W", "8o", 0.2511, 0, 0.2517], ["Mo", "2b", 0.5, 0, 0]], "relaxed_in": "r²SCAN", "before_relaxation": {"source": "a calculated one from the Alexandria database", "space_group": "Cmmm", "cell": {"a": 6.397, "b": 8.998, "c": 9.036}, "sites": [["Nb", "2a", 0, 0, 0], ["W", "2c", 0.5, 0, 0.5], ["W", "2d", 0, 0, 0.5], ["W", "4e", 0.25, 0.25, 0], ["W", "4f", 0.25, 0.25, 0.5], ["W", "8n", 0, 0.2499, 0.2506], ["W", "8o", 0.251, 0, 0.2517], ["Mo", "2b", 0.5, 0, 0]]}}, "values": {"formation_energy_eV_per_atom": -0.019, "energy_above_hull_meV_per_atom": 4, "cohesive_energy_eV_per_atom": 7.74, "band_gap_eV": 0.0, "states_at_fermi_level_per_eV_per_atom": 0.34, "unenhanced_sommerfeld_coefficient_mJ_per_K2_per_mol_of_atoms": 0.8, "density_g_per_cm3": 17.93, "volume_Å3_per_atom": 15.99, "magnetic_order": "none", "formation_energy_with_spin_orbit_eV_per_atom": -0.017, "band_gap_with_spin_orbit_eV": 0.0, "states_at_fermi_level_with_spin_orbit_per_eV_per_atom": 0.34, "dimensions_of_bonding": 3, "is_polar": false, "nearest_neighbours_Å": {"W–W": 2.73, "Nb–W": 2.75, "W–Mo": 2.75}, "neighbours": {"Nb": "12 W (4 at 2.75, 4 at 2.77 and 4 at 3.18 Å) and 2 Mo at 3.17 Å", "W1, W2 and W4": "14 W (8 at 2.73 to 2.75 and 6 at 3.16 to 3.17 Å)", "W3": "2 Nb at 2.75 Å, 2 Mo at 2.75 Å and 10 W (4 at 2.75, 2 at 3.17 and 4 at 3.19 Å)", "W5": "12 W (2 at 2.74, 6 at 2.75 and 4 at 3.17 Å), 1 Nb at 3.18 Å and 1 Mo at 3.18 Å", "W6": "12 W (6 at 2.73 to 2.75 and 6 at 3.16 to 3.19 Å), 1 Mo at 2.76 Å and 1 Nb at 2.77 Å", "Mo": "12 W (4 at 2.75, 4 at 2.76 and 4 at 3.18 Å) and 2 Nb at 3.17 Å"}, "lowest_mixture_of_other_formulas": [{"formula": "W", "share_of_atoms": 0.672}, {"formula": "NbW5", "space_group": "Cmmm", "share_of_atoms": 0.188, "formation_energy_eV_per_atom": -0.05, "structure_is_from": "Alexandria"}, {"formula": "Nb2W3Mo4", "space_group": "P-3m1", "share_of_atoms": 0.141, "formation_energy_eV_per_atom": -0.096, "structure_is_from": "Alexandria"}], "energy_above_that_mixture_meV_per_atom": 4}, "notes_on_the_results": {"notes": ["The relaxed crystal is itself among the listed phases, one from Alexandria.", "No lower state came from starting with parallel spins."]}, "run_times": {"relaxation_and_ground_state": ["The learned potential PET-MAD, first guess at the structure, which DFT may not use (16 atoms): 10 s on 4 vCPUs (AMD EPYC).", "r²SCAN single point, 2 runs (16 atoms): 11 s (144 k-points, light settings) and 20 s (32 k-points, spin-polarised) on 4 vCPUs (AMD EPYC).", "r²SCAN single point, 3 runs (16 atoms): from 10 s (144 k-points, spin-polarised, light settings) to 19 s (864 k-points) on 16 vCPUs (AMD EPYC), summing to 40 s.", "r²SCAN relaxation, 2 runs (16 atoms): 13 s (144 k-points, 5 steps) and 34 s (864 k-points, 4 steps) on 16 vCPUs (AMD EPYC).", "r²SCAN single point with band energies (16 atoms, 180 k-points, bands at 154 k-points): 25 s on 16 vCPUs (Intel Xeon).", "r²SCAN single point with density of states (16 atoms, 108 k-points, 864-point k-mesh for the density of states): 18 s on 16 vCPUs (AMD EPYC).", "r²SCAN+SOC single point with density of states (16 atoms, 108 k-points, 864-point k-mesh for the density of states): 66 s on 16 vCPUs (AMD EPYC).", "Together these used 55 vCPU-minutes."]}}